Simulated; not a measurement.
{"formula": "IrPdSb", "space_group": "P2_1/m", "property": "Mössbauer parameters", "of": {"nucleus": "193Ir"}, "method": {"name": "r²SCAN", "program": "dft", "known_error": "These runs use's own PAW data, which differ from the ground state's."}, "notes": ["Spin–orbit coupling is left out, which can move the gradients at and beside Ir and Sb. In our tests it moved some heavy elements' by next to nothing, and Bi's in Bi₂Se₃ by over half."], "values": {"sites": {"Ir": {"isomer_shift_mm_per_s": -1.34, "quadrupole_splitting_mm_per_s": 1.11, "Vzz_1e21_V_per_m2": 7.18, "asymmetry": 0.16, "Vzz_axis": "at 51° to its shortest bond (to Sb)"}}}, "structure": {"cell": {"a": 4.14, "b": 4.051, "c": 6.361, "beta": 96.1}, "sites": [["Ir", "2e", 0.2495, 0.25, 0.4976], ["Pd", "2e", 0.8305, 0.25, 0.8454], ["Sb", "2e", 0.705, 0.25, 0.2373]], "relaxed_in": "r²SCAN", "starting_structure": "a calculated one from the Alexandria database"}, "ground_state": {"method": "r²SCAN", "program": "dft", "energy_above_hull_meV_per_atom": 91, "magnetic_order": "none"}, "notes_on_the_results": {"notes": ["The parameters are for atoms at rest. Velocities are for the γ ray of 73 keV. The splitting has the sign of eQVzz, for the ground level's tabulated quadrupole moment Q of +751 mb (Stone, IAEA, INDC(NDS)-0833, 2021).", "By Löwdin's projections in the DFT code, Ir's d orbitals hold 8.21 electrons, and dxy + dx²−y² − (dxz + dyz)/2 − dz² is −0.12, with z along the axis of Vzz. These counts move charge from anions to cations, so they compare only between sites with like neighbours, and to about 0.03 electron. A positive imbalance makes Vzz more positive, but uneven p orbitals, which aren't counted, often outweigh it.", "The isomer shift is against Ir metal, from the density at the nucleus by a straight line that is fitted to the measured shifts of 7 sites. So few sites make the known error itself unsure, and five of them are complex ions, which we calculated in salts of our own choice."]}, "run_times": {"this_property": ["r²SCAN single point with electric field gradients (6 atoms, 3,600 k-points): 50 s on 16 vCPUs (Intel Xeon).", "r²SCAN single point with electric field gradients on a coarser k-mesh as a check (6 atoms, 1,664 k-points): 83 s on 4 vCPUs (Intel Xeon).", "r²SCAN single point (6 atoms, 792 k-points): 52 s on 4 vCPUs (Intel Xeon).", "Together these used 22 vCPU-minutes."]}}